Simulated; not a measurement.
{"capacitor": "A film of polar (Pca2₁) HfO₂ (001), 4 cation planes thick, at the polar bulk's lattice, between Mo(110) electrodes", "model": "It's a periodic stack at 0 K, which starts as one domain with abrupt, coherent interfaces, though the search may move their outermost anions. One slab of the electrode joins the film's top to the next image's bottom, which shorts the capacitor. The cell's area is 78.5 Å², each plane has 6 of the film's cations, and the electrodes are strained onto it. Unless a change is named, the film starts stoichiometric, with each face ending in half of a plane of O, one for each outermost cation. Polarisation is counted from the cubic fluorite's, with every O kept between its two planes of cations.", "method": "Plane-wave PAW DFT in VASP 6.6.1 at 520 eV, with 2 irreducible k-points, Gaussian smearing of 0.15 eV and no spin. For each face the learned potential PET-MAD proposed structures, from a basin-hopping search of the registry and the outermost atoms' places, at one orientation of the electrode. Where it found several low ones, they were ranked by three DFT steps each, in a film of 6 cation planes whose middle was held as in the bulk. The whole stack's atoms and its third cell vector were then relaxed in r²SCAN+rVV10, with PET-MAD proposing the steps. Every other method is a single point on that structure. A barrier is the distance from the Fermi level to the film's band edge, extrapolated to its outermost cations along the straight line of the electrostatic potential at its middle's atoms, whose slope is the field. In a polar (001) fluorite that line is fitted with a tail from each face, which falls to 31% a plane, so its field is the one that the middle would have without the faces' distortions. r²SCAN+rVV10's edges are those of a crystal that repeats the film's middle, on a Γ-centred mesh and without spin–orbit coupling. Each other method's edges are those, moved by its difference from r²SCAN+rVV10 in the bulk. r²SCAN+rVV10, PBEsol, LDA and RPBE, whose gaps are too small, are each self-consistent in the whole stack. The values with HSE06's edges keep r²SCAN+rVV10's potential and Fermi level in the stack. The polarisation is the Berry phase of the crystal that repeats the middle, and the displacement field adds the electrons' response to the film's field, by PBEsol's optical permittivity. A layer's offset is null where it lacks a fifth or more of the bulk's anions. A contact is a pair within 1.2 times the sum of its covalent radii, and isn't a bond where anions lie between two metals.", "known_errors": "These ideal interfaces miss our marks against measured ones, which are rough, oxidised and full of defects. Our 52 barriers with HSE06's edges are a mean of 0.6 eV (28%) off, counting three that we couldn't calculate as wholly wrong, and their changes between electrodes 0.47 eV (94%), with 71% of signs right. In GaN the Fermi level always came out too near the valence band, by up to 1.2 eV. In our own tests, HSE06 in the whole stack differed from its edges alone by a mean of 0.15 eV, and by up to 0.7 (25%). An electrode twice as thick moved two stacks' barriers by up to 0.07 eV (3%), and Quantum ESPRESSO matched VASP's PBEsol barriers to a mean of 0.01 eV (under 1%). The barriers' changes on switching also miss our mark. Eight are a mean of 0.7 eV (130%) from measured ones, which is worse than guessing no change. SrRuO₃'s screening length on BaTiO₃ is 2.1 and 3.4 times two measured ones. An electrode twice as thick moved two stacks' changes by 0.05 eV (14 and 10%). Faces of nearly the same energy can have very different barriers, and the search can miss a lower one. Between HfO₂, Hf₀.₅Zr₀.₅O₂ and ZrO₂ on one electrode, beyond the usual shift between those films, 30% of the barriers differed by over 0.25 eV (14% of their mean), and the worst by 2.5 eV, which can reverse the change on switching. So such a difference may come from the face that was found, and not from the film or electrode.", "numerical_checks": "The relaxation took 4 DFT points, and left a largest force of 0.025 eV/Å. A single point with spin ended with no moment over 0.05 µB.", "doubts": ["Some of these results are doubtful; see the notes after them."], "the_film's_bulk": {"lattice": "stress-free", "atoms_in_its_cell": 12, "that_cell's_r²SCAN+rVV10_edges_A": [5.221, 5.012, 5.035], "angles_deg": [90.0, 90.0, 90.0], "gaps_eV": {"r²SCAN+rVV10": 4.95, "PBEsol": 4.36, "LDA": 4.28, "RPBE": 4.54, "TASK": 5.82, "HSE06": 6.12}, "the_polar_phase's_r²SCAN+rVV10_polarisation_across_the_film_uC_per_cm2": 54.8, "its_PBEsol_optical_permittivity": 5.0}, "the_electrodes": {"crystal": "bcc Mo", "face": "Mo(110)", "r²SCAN+rVV10_bulk_a_b_c_A": [3.14, 3.14, 3.14], "principal_strains_to_fit_the_film_percent": [2.1, 0.3], "atomic_planes": 5, "atoms_in_its_first_plane": {"Mo": 11}}, "polarised_upwards": {"outcome": "It stays polar, with 110% of the bulk's polarisation across its middle.", "between_the_outermost_cation_planes_A": 7.47, "r²SCAN+rVV10_in_the_middle": {"upward_polarisation_of_its_structure_at_no_field_uC_per_cm2": 60.3, "strain_across_the_film_percent": -1.1}, "r²SCAN+rVV10_cation_planes_from_the_bottom": {"height_A": [0.0, 2.49, 4.99, 7.47], "cations'_offset_above_their_layer's_anions_A": [null, 0.3, 0.32, null], "that_offset_in_the_bulk_A": [0.29, 0.29, 0.29, 0.29], "states_at_the_Fermi_level_per_eV_and_cation": [0.094, 0.0062, 0.0083, 0.2], "cations'_mean_Bader_charge_e": [2.45, 2.66, 2.65, 2.28]}, "r²SCAN+rVV10_interfaces": {"bottom": {"outermost_cations_to_the_electrode's_first_plane_A": 2.8, "that_plane's_buckling_A": 0.27, "outermost_non-metals'_heights_beyond_those_cations_A": {"O": [1.16, 1.18, 1.22, 1.34, 1.36, 1.5]}, "contacts_from_the_film_to_the_electrode": [{"pair": "O–Mo", "per_nm2": 19.1, "shortest_and_mean_A": [2.05, 2.19]}, {"pair": "Hf–Mo", "per_nm2": 28.0, "shortest_and_mean_A": [2.94, 3.44]}], "Bader_charge_of_the_electrode's_nearer_half_e_per_nm2": 3.22, "outermost_non-metals'_mean_Bader_charges_e": {"O": -1.24}, "search": "PET-MAD relaxed 192 structures, and DFT tried 4. In J/m² over the chosen one they had 0.00, 0.05, 0.14, 0.19 in r²SCAN+rVV10, roughly, and 0.00, 0.03, 0.08, 0.10 on PET-MAD."}, "top": {"outermost_cations_to_the_electrode's_first_plane_A": 2.57, "that_plane's_buckling_A": 0.39, "outermost_non-metals'_heights_beyond_those_cations_A": {"O": [0.25, 0.26, 0.44, 0.48, 0.51, 0.84]}, "contacts_from_the_film_to_the_electrode": [{"pair": "O–Mo", "per_nm2": 8.9, "shortest_and_mean_A": [2.06, 2.14]}, {"pair": "Hf–Mo", "per_nm2": 28.0, "shortest_and_mean_A": [2.82, 3.22]}], "Bader_charge_of_the_electrode's_nearer_half_e_per_nm2": -0.27, "outermost_non-metals'_mean_Bader_charges_e": {"O": -1.26}, "search": "PET-MAD relaxed 192 structures, and DFT tried 4. In J/m² over the chosen one they had 0.02, 0.00, 0.07, 0.08 in r²SCAN+rVV10, roughly, and -0.02, 0.00, 0.01, 0.01 on PET-MAD."}}, "r²SCAN+rVV10_structure": {"formula": "O48Hf24Mo55", "cell_A": [[5.221, 0.0, 0.0], [0.0, 15.035, 0.0], [-0.724, 1.272, 21.559]], "only_these_atoms_are_printed": "those from 0.7 Å inside the outermost cations' planes to 3.7 Å outside", "atoms_x_y_z_A": "Mo 3.37 3.05 -2.95; Mo 0.64 4.58 -2.94; Mo 2.08 11.28 -2.90; Mo 4.88 9.97 -2.86; Mo 3.85 0.51 -2.85; Mo 2.42 8.49 -2.76; Mo 1.52 14.25 -2.75; Mo 0.95 1.78 -2.74; Mo 2.96 5.78 -2.71; Mo 5.17 7.09 -2.70; Mo 4.32 12.60 -2.68; O 1.30 9.91 -1.50; O 3.34 14.12 -1.36; O 4.08 8.68 -1.34; O 0.74 3.37 -1.22; O 3.29 4.19 -1.18; O 0.63 13.30 -1.16; Hf 5.03 4.88 -0.04; Hf 2.42 12.63 -0.04; Hf 5.04 14.97 -0.02; Hf 2.41 2.64 0.00; Hf 2.56 7.54 0.03; Hf 5.08 9.98 0.08; O 0.77 6.62 0.55; O 3.36 10.96 0.65; O 3.36 0.95 0.66; Hf 2.80 5.09 7.43; Hf 0.20 7.61 7.45; Hf 2.73 14.96 7.46; Hf 0.06 2.48 7.47; Hf 0.15 12.63 7.48; Hf 2.82 9.82 7.51; O 2.13 6.97 7.71; O 4.75 5.74 7.73; O 0.87 0.69 7.90; O 3.43 1.74 7.95; O 4.20 11.14 7.97; O 1.56 11.30 8.30; Mo 2.20 7.25 9.84; Mo 4.92 5.67 9.87; Mo 0.79 0.27 9.92; Mo 3.26 1.72 10.01; Mo 1.43 12.65 10.03; Mo 1.57 9.89 10.04; Mo 4.48 8.54 10.06; Mo 3.74 13.98 10.09; Mo 4.12 11.27 10.09; Mo 2.68 4.41 10.20; Mo 0.32 3.09 10.23"}}, "notes_on_the_results": {"doubts": ["The film is too thin to have a bulk-like middle, so no barrier or field is given, and its polarisation is rough."]}, "run_times": ["r²SCAN+rVV10 relaxation of the film's bulk crystal in VASP (12 atoms): 678 s on 32 vCPUs (AMD EPYC).", "r²SCAN+rVV10, PBEsol, LDA, RPBE, TASK band edges of the film's bulk crystal in VASP (12 atoms): 100 s on 32 vCPUs (AMD EPYC).", "HSE06 band edges of the film's bulk crystal in VASP (12 atoms): 1,671 s on 32 vCPUs (AMD EPYC).", "r²SCAN+rVV10 Berry phases and PBEsol optical permittivity of the film's bulk crystal in VASP (12 atoms): 1,045 s on 32 vCPUs (AMD EPYC).", "r²SCAN+rVV10 relaxation of an electrode's bulk crystal in VASP (2 atoms): 164 s on 16 vCPUs (AMD EPYC).", "search for an interface's structure with the learned potential PET-MAD, 2 runs (127 atoms): 603 to 804 s each on 32 vCPUs (AMD EPYC, Intel Xeon).", "first relaxation of a capacitor with the learned potential PET-MAD, 8 runs (127 to 163 atoms): 17 to 64 s each on 8 vCPUs (AMD EPYC, Intel Xeon).", "r²SCAN+rVV10 relaxation of a capacitor in VASP, with steps from PET-MAD, 8 runs (127 to 163 atoms): 1,058 to 2,322 s each on 32 vCPUs (AMD EPYC, Intel Xeon).", "r²SCAN+rVV10 single point of a capacitor in VASP, with Bader charges by critic2 (127 atoms): 412 s on 32 vCPUs (AMD EPYC).", "PBEsol, LDA, RPBE single points of a capacitor in VASP (127 atoms): 636 s on 32 vCPUs (AMD EPYC).", "PBEsol single point of a capacitor in VASP (127 atoms): 477 s on 32 vCPUs (AMD EPYC).", "r²SCAN+rVV10 single point of a capacitor with spin in VASP (127 atoms): 1,279 s on 32 vCPUs (Intel Xeon).", "TASK single point of a capacitor in VASP (127 atoms): 509 s on 32 vCPUs (AMD EPYC).", "r²SCAN+rVV10 band edges and Berry phase of a crystal that repeats the film's middle in VASP (12 atoms): 88 s on 32 vCPUs (AMD EPYC)."]}